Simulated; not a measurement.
{"formula": "Cs3Fe2I8", "space_group": "C2/m", "property": "orbital make-up of the electronic states", "method": {"name": "r²SCAN+U+rVV10 (U = 2.5 eV on Fe), with Löwdin's projections of the states", "program": "our DFT code", "known_error": "In our tests on eleven compounds of Cr to Ni, VASP's U, which acts on other orbitals than our DFT code's, gave the d states 1 to 9 points more of the valence edge, in one made the lowest empty state another band's, and moved the d states' centre up by up to 0.4 eV and the anion's p down by up to 0.6 in the five where those were compared, while another choice of orbitals often changes a share by 10 to 60% of itself."}, "notes": ["Our DFT code projects the states on free atoms' orbitals, made orthogonal by Löwdin's method, and our own script averages over energy, so counts and shares are approximate.", "A shell's centre is the mean energy of the middle 80% of its filled states, over all its element's atoms, and its marks are the means around their 10% and 90% points. Its count includes its share of the bonds, so a formally empty shell has one too.", "Energies are from the Fermi level, and states are counted down to −12 eV, or −17 for Cs 5p and I 5p. A shell may have gaps between its marks, so its centre is a mean and needn't be a level. Weight in a distant band can pull a mark far out, and the centre too.", "The U lowers the filled states of the shell that it acts on and raises the empty ones, so these figures depend on its size.", "Densities of states are of both spins, and are converged to about 5%, except beside narrow peaks and in dips. Those at the Fermi level are averaged over about 0.1 eV, so beside a steep edge they take in its tail.", "The empty d shell of Cs isn't projected on, though those of Ca, Sr and Ba are. So the other atoms' figures take in part of that weight, and can read up to about a fifth higher than they would beside one of those three.", "The rest of the states lies in shells that aren't named, such as most elements' outer s, or in no orbital, as between the atoms. Most metals' empty p shells aren't projected on, so their neighbours' counts and shares take in part of that weight.", "These states are calculated without spin–orbit coupling, which would split Cs 5p and I 5p.", "The remaining notes are on the crystal's structure and ground state.", "r²SCAN+U+rVV10 can choose the wrong magnetic order, or give one to a crystal that really has none.", "With a U, an order of the d orbitals can distort a crystal far more than it really does."], "caution": "The crystal's structure or ground state is in some doubt; see the notes after the results.", "structure": {"cell": {"a": 14.172, "b": 8.022, "c": 11.525, "beta": 114.46}, "sites": [["Cs", "2a", 0, 0, 0], ["Cs", "4i", 0.2101, 0, 0.6232], ["Fe", "4i", 0.4056, 0, 0.2228], ["I", "4i", 0.266, 0, 0.3138], ["I", "4i", 0.3289, 0, 0.976], ["I", "8j", 0.021, 0.2363, 0.3134]], "relaxed_in": "r²SCAN+U+rVV10 (U = 2.5 eV on Fe)", "starting_structure": "a guess, made by putting other elements into another crystal's structure, and relaxing or resizing it with learned potentials"}, "values": {"filled_shells": {"Cs 5p": {"electrons_per_atom": 6.0, "centre_eV": -8.27, "lower_mark_eV": -8.4, "upper_mark_eV": -8.2}, "Fe 3d": {"electrons_per_atom": 6.1, "centre_eV": -5.36, "lower_mark_eV": -6.3, "upper_mark_eV": -1.6}, "I 5p": {"electrons_per_atom": 5.6, "centre_eV": -2.08, "lower_mark_eV": -3.6, "upper_mark_eV": -1.2}}, "states_at_the_fermi_level_per_eV_per_atom": 0.2, "mean_states_per_eV_per_atom_in_ranges_from_the_fermi_level": {"−1.5 to 0 eV": 0.71, "−0.3 to 0 eV": 0.26, "0 to 0.3 eV": 0.24, "0 to 1.5 eV": 0.15}, "shares_at_the_fermi_level_percent": {"Fe 3d": 50, "I 5p": 46, "the rest": 3}, "states_at_the_fermi_level_per_eV_per_atom_of_its_element": {"Fe 3d": 0.65, "I 5p": 0.15}}, "ground_state": {"method": "r²SCAN+U+rVV10", "program": "our DFT code", "energy_above_hull_meV_per_atom": 52, "magnetic_order": "antiferromagnetic"}, "notes_on_the_results": {"notes": ["Within 1.5 eV of the Fermi level the density of states, per eV and atom and averaged over about 0.1 eV, is highest (2.10) at −1.40 eV. It stays above half of that from −2.93 to −1.02 eV, which reaches beyond those 1.5 eV. Unaveraged, it is under 0.002, as in a gap or a very light band, from about +0.32 to +1.32 eV.", "The remaining notes are on the crystal's structure and ground state.", "The crystal's relaxation began in space group R-3m with 13 atoms in the primitive cell, and didn't keep that symmetry.", "The electrons with a U may settle in several states, and this is the lowest that a search found in this cell.", "The ground state's Fermi level lies about 0.3 eV above a gap of about 0.4 eV, with 2 electrons between them for every 26 atoms, and about 0.3 eV below a gap of about 1.1 eV, with 2 holes between them for every 26 atoms.", "The crystal comes out as a metal with its U, which suits insulators: a U favours moments, and an order of charges or orbitals that would open a gap can be missed."]}, "run_times": {"this_property": ["Our DFT code, r²SCAN+U+rVV10 single point with density of states (26 atoms, 60 k-points, 280-point k-mesh for the density of states, spin-polarised): 10 min on 16 vCPUs (Intel Xeon)."]}}